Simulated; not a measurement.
{"formula": "BaMo(PO4)2", "space_group": "P-1", "property": "phonon spectrum", "method": {"name": "harmonic phonons by finite displacements in r²SCAN+U", "program": "Our DFT code for the forces and phonopy 4.13 for the interpolation, with our own scripts for the force constants and sums", "known_error": "In our tests of r²SCAN, 11 of 136 crystals with a measured structure had an imaginary mode, and in 7 crystals whose lowest mode was at 20i to 73i cm⁻¹, VASP's lay within 9 cm⁻¹ of it."}, "notes": ["The LO–TO splitting is from Born charges and ε∞ found by perturbation theory in our DFT code with PBEsol+U, on the crystal as relaxed in PBEsol+U, with a U of 4.38 eV on Mo, so the longitudinal modes and the highest frequency are less sure than the rest.", "The zone's boundary is listed only where a wave doubles the cell.", "A negative frequency is an imaginary one.", "Wavevectors q are in the reciprocal axes of the conventional cell.", "The remaining notes are on the crystal's structure and ground state.", "The gap in r²SCAN+U may be too narrow, but a U on Mo or W can also open a gap in a crystal that is really a metal.", "r²SCAN+U can choose the wrong magnetic order, or give one to a crystal that really has none.", "With a U, an order of the d orbitals can distort a crystal far more than it really does."], "caution": "Some of these results are doubtful; see the notes after them.", "structure": {"cell": {"a": 4.881, "b": 4.901, "c": 7.862, "alpha": 85.58, "beta": 86.2, "gamma": 65.49}, "sites": [["Ba", "1a", 0, 0, 0], ["Mo", "1b", 0, 0, 0.5], ["P", "2i", 0.3691, 0.3729, 0.2896], ["O", "2i", 0.2295, 0.2437, 0.4383], ["O", "2i", 0.2504, 0.714, 0.3097], ["O", "2i", 0.2833, 0.7744, 0.6886], ["O", "2i", 0.3079, 0.3168, 0.1127]], "relaxed_in": "r²SCAN+U (U = 2.7 eV on Mo)", "starting_structure": "a measured one from the Crystallography Open Database"}, "values": {"has_imaginary_modes": null, "highest_frequency_cm-1": 1179, "optical_frequencies_at_gamma_cm-1": [61, 69, 104, 128, 140, 159, 186, 196, 212, 222, 253, 284, 297, 357, 396, 421, 421, 441, 463, 517, 524, 568, 580, 652, 656, 897, 920, 974, 1002, 1005, 1026, 1095, 1177], "frequencies_at_zone_boundary_cm-1": {"q = (1/2, 1/2, 1/2)": [-11, 85, 88, 101, 116, 128, 132, 154, 176, 183, 196, 247, 249, 257, 266, 292, 305, 351, 390, 421, 454, 479, 533, 544, 570, 588, 637, 686, 934, 948, 980, 1002, 1009, 1108, 1119, 1138], "q = (0, 0, 1/2)": [25, 51, 54, 61, 98, 99, 116, 133, 167, 190, 202, 208, 230, 242, 292, 298, 351, 404, 420, 440, 457, 461, 519, 523, 567, 581, 655, 674, 897, 920, 976, 1005, 1012, 1026, 1175, 1179], "q = (1/2, 0, 0)": [31, 58, 81, 96, 120, 125, 156, 162, 202, 218, 222, 230, 248, 260, 281, 283, 306, 367, 392, 416, 463, 474, 516, 544, 581, 596, 643, 658, 931, 980, 983, 1002, 1003, 1099, 1115, 1152], "q = (0, 1/2, 0)": [36, 59, 80, 103, 124, 133, 151, 159, 189, 200, 214, 232, 236, 243, 266, 300, 314, 355, 403, 412, 468, 474, 508, 547, 588, 592, 639, 662, 896, 922, 987, 1005, 1009, 1118, 1119, 1154], "q = (1/2, 1/2, 0)": [44, 64, 91, 98, 114, 122, 143, 169, 174, 174, 194, 244, 248, 255, 267, 294, 312, 344, 404, 427, 438, 474, 533, 544, 570, 588, 650, 678, 934, 949, 977, 1002, 1009, 1112, 1121, 1140], "q = (0, 1/2, 1/2)": [57, 68, 80, 107, 112, 141, 155, 161, 182, 187, 216, 231, 235, 250, 259, 299, 312, 356, 403, 413, 470, 472, 508, 546, 576, 604, 643, 660, 896, 923, 988, 1004, 1010, 1109, 1120, 1152], "q = (1/2, 0, 1/2)": [59, 63, 76, 104, 106, 138, 160, 163, 191, 216, 220, 234, 237, 262, 280, 286, 306, 368, 392, 415, 469, 470, 516, 543, 570, 605, 646, 656, 934, 985, 985, 999, 1000, 1085, 1118, 1153]}, "dispersion_cm-1": {"(ζ, 0, 0)": {"ζ = 0": [0, 0, 0, 69, 80, 104, 136, 140, 159, 187, 196, 212, 224, 253, 295, 343, 357, 396, 421, 427, 459, 463, 524, 525, 568, 582, 652, 656, 897, 969, 994, 1005, 1026, 1090, 1095, 1177], "ζ = 1/4*": [40, 53, 74, 86, 121, 124, 140, 146, 172, 189, 204, 217, 246, 253, 285, 310, 342, 379, 407, 421, 463, 467, 517, 536, 579, 588, 646, 657, 921, 974, 989, 1003, 1013, 1097, 1104, 1164], "ζ = 1/2": [31, 58, 81, 96, 120, 125, 156, 162, 202, 218, 222, 230, 248, 260, 281, 283, 306, 367, 392, 416, 463, 474, 516, 544, 581, 596, 643, 658, 931, 980, 983, 1002, 1003, 1099, 1115, 1152]}, "(0, ζ, 0)": {"ζ = 0": [0, 0, 0, 67, 81, 104, 128, 143, 159, 191, 196, 212, 222, 253, 285, 343, 357, 396, 421, 423, 460, 463, 523, 524, 568, 582, 652, 656, 897, 922, 1001, 1005, 1026, 1090, 1119, 1177], "ζ = 1/8*": [-13, 21, 53, 66, 83, 115, 132, 137, 159, 189, 201, 218, 223, 254, 285, 329, 360, 389, 416, 421, 460, 467, 516, 531, 572, 584, 650, 656, 894, 925, 996, 1010, 1022, 1093, 1121, 1173], "ζ = 1/4*": [29, 36, 69, 77, 108, 128, 133, 145, 167, 184, 207, 224, 230, 251, 285, 306, 354, 369, 410, 418, 463, 471, 511, 538, 581, 588, 646, 658, 891, 927, 990, 1011, 1015, 1101, 1126, 1164], "ζ = 1/2": [36, 59, 80, 103, 124, 133, 151, 159, 189, 200, 214, 232, 236, 243, 266, 300, 314, 355, 403, 412, 468, 474, 508, 547, 588, 592, 639, 662, 896, 922, 987, 1005, 1009, 1118, 1119, 1154]}, "(0, 0, ζ)": {"ζ = 0": [0, 0, 0, 61, 69, 104, 128, 159, 170, 190, 196, 212, 222, 253, 287, 297, 357, 399, 421, 438, 454, 463, 519, 524, 568, 580, 656, 672, 897, 920, 975, 1005, 1012, 1026, 1171, 1177], "ζ = 1/4*": [26, 31, 55, 57, 66, 103, 130, 143, 169, 193, 196, 210, 225, 248, 289, 298, 354, 402, 421, 439, 455, 462, 519, 523, 568, 581, 655, 673, 897, 920, 976, 1005, 1012, 1026, 1173, 1178], "ζ = 1/2": [25, 51, 54, 61, 98, 99, 116, 133, 167, 190, 202, 208, 230, 242, 292, 298, 351, 404, 420, 440, 457, 461, 519, 523, 567, 581, 655, 674, 897, 920, 976, 1005, 1012, 1026, 1175, 1179]}}, "density_of_states": {"bin_width_cm-1": 100, "percent_of_modes": [11, 18, 15, 7, 10, 11, 6, 0, 1, 9, 6, 7], "percent_imaginary": "<0.1"}, "mean_frequency_cm-1": null, "zero_point_energy_meV_per_atom": null, "vibrational_entropy_J_per_K_mol_atoms": null, "isochoric_heat_capacity_J_per_K_mol_atoms": null}, "ground_state": {"method": "r²SCAN+U", "program": "our DFT code", "energy_above_hull_meV_per_atom": 0, "magnetic_order": "antiferromagnetic"}, "notes_on_the_results": {"notes": ["The force constants are from frozen waves at 12 distinct wavevectors, on a superlattice that is at least 10 Å across. One more wave was calculated, where the interpolation was imaginary.", "It isn't settled whether any mode is imaginary. The lowest calculated mode is 11i cm⁻¹ at q = (1/2, 1/2, 1/2). That mode's stiffness is within the calculation's noise of zero. It has 73% of its kinetic energy on Ba and 26% on O. Ba moves furthest.", "The optical frequencies at Γ are without the shift of the longitudinal modes, which takes none above the highest.", "The sums over the modes don't count as values, since they need every mode to be real, which is in doubt. With every imaginary mode taken as a real one of the same size, the sums over the zone give a mean frequency of 469 cm⁻¹, a zero-point energy of 87.3 meV per atom, and at 298 K an entropy of 18.6 and a heat capacity of 16.6 J/(K·mol of atoms). The lowest gap in the spectrum runs from 479 to 508 cm⁻¹.", "The forces are those of its calculated antiferromagnetic order at 0 K.", "Its d or f orbitals are ordered, and how its modes split depends on which of their states the search found.", "The dispersion's lines are in the reciprocal axes of the conventional cell, and run from Γ up to the wave that doubles the primitive cell. A point with * is interpolated, which is least sure for the lowest branches, and can make a real mode imaginary. At ζ = 0 the longitudinal modes have their shift for that direction. A mode with * that lies below the lowest calculated one may be the interpolation's own error. Here the interpolation may well make the lowest modes too soft.", "The remaining notes are on the crystal's structure and ground state.", "The crystal's relaxation began in space group C2/m with 12 atoms in the primitive cell, and didn't keep that symmetry."]}, "run_times": {"this_property": ["Our DFT code, r²SCAN+U single point, 270 runs (spin-polarised): from 16 s (24 atoms, 64 k-points) to 4.7 min (144 atoms, 16 k-points) on 16 vCPUs (AMD EPYC), summing to 5.3 h.", "Our DFT code, PBEsol+U single point, 3 runs (24 atoms, spin-polarised): from 7 s (36 k-points) to 27 s (128 k-points) on 16 vCPUs (AMD EPYC), summing to 43 s.", "Our DFT code, PBEsol+U single point, 2 runs (24 atoms, 16 k-points, spin-polarised, light settings): 10 s each on 4 vCPUs (AMD EPYC).", "Our DFT code, PBEsol+U search for the lowest filling of the orbitals, 2 runs (24 atoms, 12 k-points, spin-polarised, light settings): 10 to 37 s each on 4 vCPUs (AMD EPYC).", "Our DFT code, PBEsol+U relaxation (24 atoms, 36 k-points, spin-polarised, 7 steps): 16 s on 16 vCPUs (AMD EPYC).", "Our DFT code, PBEsol+U single point with band energies, 2 runs (24 atoms, 128 k-points, spin-polarised): 28 s (bands at 52 k-points) and 34 s (bands at 147 k-points) on 16 vCPUs (AMD EPYC).", "Our DFT code, PBEsol+U DFPT permittivity and Born charges with their ground state (24 atoms, 54 k-points, 96-point k-mesh for the field's response in a reduced basis, spin-polarised): 4.3 min on 16 vCPUs (AMD EPYC).", "phonopy, phonon spectrum and thermal properties from given force constants (12 atoms): 16 s on 4 vCPUs (Intel Xeon).", "phonopy, phonon density of states from given force constants (12 atoms): 6 s on 4 vCPUs (Intel Xeon).", "phonopy, phonon dispersion from given force constants (12 atoms): 1 s on 4 vCPUs (Intel Xeon).", "Together these used 86 vCPU-hours."]}}